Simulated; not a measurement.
{"formula": "ZnRh2Te4", "space_group": "Fd-3m", "property": "a calculation that gave no result", "of": {"calculation": "an absorption spectrum with spin–orbit coupling", "settings": {"gap": "HSE06", "wavelength": 589, "thickness": 500}}, "method": {"name": "an absorption spectrum with spin–orbit coupling, for the crystal as relaxed in r²SCAN+rVV10", "program": "dft"}, "notes": ["The remaining notes are on the crystal's structure and ground state.", "The ground state's two gaps alone don't show whether spin–orbit coupling has inverted the bands.", "With spin–orbit coupling a gap in r²SCAN+rVV10 is usually too narrow, unless the bands are inverted, so it needn't be nearer the real one than the gap without."], "caution": "The crystal's structure or ground state is in some doubt; see the notes after the results.", "structure": {"origin_choice": 2, "cell": {"a": 11.166}, "sites": [["Zn", "8a", 0.125, 0.125, 0.125], ["Rh", "16d", 0.5, 0.5, 0.5], ["Te", "32e", 0.263, 0.263, 0.263]], "relaxed_in": "r²SCAN+rVV10", "starting_structure": "a calculated one from the Open Quantum Materials Database"}, "ground_state": {"method": "r²SCAN+rVV10", "program": "dft", "energy_above_hull_meV_per_atom": 52, "magnetic_order": "none"}, "notes_on_the_results": {"notes": ["With spin–orbit coupling r²SCAN's bands have no gap, against 0.14 eV without it, and a metal's spectrum with the coupling hasn't been set up here.", "The remaining notes are on the crystal's structure and ground state.", "In r²SCAN+rVV10, a gap as narrow as this crystal's is often half the real one, or less."]}, "run_times": {"this_calculation": ["r²SCAN single point, 2 runs (14 atoms): 7 s (3×3×3 k-mesh) and 10 s (5×5×5 k-mesh) on 4 vCPUs (AMD EPYC).", "r²SCAN single point with band energies, 2 runs (14 atoms, 4×4×4 k-mesh): 18 s (bands at 19 k-points) and 22 s (bands at 33 k-points) on 4 vCPUs (AMD EPYC).", "r²SCAN+SOC single point with band energies (14 atoms, 4×4×4 k-mesh, with a search for the band edges over many further k-points): 13 s on 16 vCPUs (AMD EPYC).", "Together these used 7.3 vCPU-minutes."]}}